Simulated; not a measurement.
{"formula": "Sc2MnCo2", "space_group": "Immm", "property": "optical response and colour of a metal", "method": {"name": "r²SCAN", "program": "dft", "known_error": "In our tests on 21 metals, its reflectance near 633 nm missed the measured one by 4 percentage points in the median, but by 19 to 28 in copper, TiN and AuAl₂, and in an earlier test by 38 in VN."}, "notes": ["The spectrum is that of independent particles, without local fields or spin–orbit coupling. The free electrons' damping isn't calculated, but taken as 0.1 eV. The transitions between bands are smeared by 0.1 eV, and their lifetimes, which would smooth peaks and dips, are left out.", "A reflectance is a flat surface's at normal incidence, and the colour is that of its mirror reflection in daylight. They and ε are means over polarisations. The film is free-standing and has that mean ε, and the sunlight is AM1.5G. The sphere is far smaller than the wavelength, and a value for a range is a mean over photon energy.", "These are the figures of the magnetic order that is given, and can change much with that order. The plasma energy and colour can be far off if the moments are false.", "The lowest plasmon is taken as the first energy at which ε₁ rises through zero with an ε₂ under 2, or under 5 if that zero is sharp. The strongest peak of energy loss can lie far higher. Over 8 eV ε₁ often grazes zero, so the plasmon can be many eV wide, and another zero could have counted. Its energy hasn't been tested against measurement.", "The remaining notes are on the crystal's structure and ground state.", "r²SCAN puts the magnetic metals Cr, Fe and Co too low in energy beside many of their compounds, so one that has been made can seem unstable, most of all where that element is among its competing phases.", "r²SCAN can give a metal moments that are too large, or that the real one lacks, and can choose the wrong order."], "structure": {"cell": {"a": 3.894, "b": 5.211, "c": 7.827}, "sites": [["Sc", "4i", 0, 0, 0.2937], ["Mn", "2b", 0, 0.5, 0.5], ["Co", "4g", 0, 0.2828, 0]], "relaxed_in": "r²SCAN", "starting_structure": "a calculated one from the Alexandria database"}, "values": {"unscreened_plasma_energy_of_free_electrons_eV": 3.57, "least_unscreened_plasma_energy_over_polarisations_eV": 3.25, "polarisation_of_plasmon_and_onset": "along a", "lowest_plasmon_eV": 13.45, "interband_onset_eV": null, "reflectance_percent": {"450 nm": 54, "550 nm": 56, "633 nm": 54, "650 nm": 54}, "permittivity_at_633_nm": {"ε1": 3.0, "ε2": 23}, "interband_ε2": {"0.5 eV": 39, "0.75 eV": 36, "1 eV": 32, "1.25 eV": 30, "1.5 eV": 25, "2 eV": 23, "3 eV": 16, "5 eV": 6.7}, "colour_CIELAB": {"L*": 79, "a*": -2, "b*": 2, "C*": 2}, "sunlight_absorbed_by_an_opaque_piece_percent": 43, "daylight_through_a_10_nm_film_percent": 20, "width_of_hyperbolic_range_eV": 0.0, "absorption_of_a_small_sphere_in_water_um2_per_um3": {"400 to 700 nm": 13, "700 to 1350 nm": 4.9}, "mean_interband_ε2_from_800_to_2500_nm": 32}, "ground_state": {"method": "r²SCAN", "program": "dft", "energy_above_hull_meV_per_atom": 87, "magnetic_order": "ferromagnetic"}, "notes_on_the_results": {"notes": ["The free electrons' plasma energy is 3.57 eV (3.9 along a, 3.5 along b and 3.2 along c). The plasmon is given for light polarised along a, where the crystal conducts best. That polarisation's ε₁ first rises through zero at 0.97 eV, but with an ε₂ of 28 that is too damped to count as a plasmon. The lowest zero that is sharp, or has little loss, is the plasmon at 13.45 eV.", "For light polarised along a, the ε₂ of the transitions between bands is already over 1 at 0.3 eV, the lowest energy that is looked at, so no onset is given. A clear window, in which it stays under 1 just above the plasmon, is looked for only where the plasmon lies under 5 eV.", "At 633 nm, by axis, ε is 2.6 + 22i along a, −1.5 + 24i along b and 8.0 + 22i along c. Depending on the polarisation, it reflects 54% along a, 58% along b and 51% along c, a contrast of 6 points by the unrounded values.", "The absorption of a small sphere of it in water has no strong, clear peak between 0.5 and 5 eV, but rises to 79 μm² per μm³ by 5 eV. The sphere's plasmon needs ε₁ near −3.5 and a small ε₂.", "From 2.49 eV to 3.08 eV, ε₁ is negative for one polarisation and positive for another, and that is the widest of several such stretches. But to count as hyperbolic it has to be larger in size than ε₂ in both, and no such range is 0.05 eV wide. Within that stretch it comes nearest at 2.84 eV, where ε is −3.5 + 18i along a, −6.2 + 15i along b and 3.9 + 15i along c."]}, "run_times": {"this_property": ["r²SCAN single point with independent-particle optics (5 atoms, 1,280 k-points, 640-point k-mesh for the optics, 89 bands, k·p interpolation between the k-points, spin-polarised): 2.0 min on 4 vCPUs (AMD EPYC)."]}}